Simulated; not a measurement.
{"formula": "KGa3Cl8", "space_group": "C2/m", "property": "refractive index and optical absorption", "method": {"name": "r²SCAN+rVV10 by independent particles, moved to HSE06's gap, without excitons, local fields, phonons or spin–orbit coupling", "program": "dft", "known_error": "In our tests on 54 crystals with direct gaps over 1.2 eV, it missed the refractive index measured below the gap by 3% on average, while Abbe numbers were about a quarter too high, and absorption near the edge was often only half the measured."}, "notes": ["The onsets rest on HSE06's gap, which is too narrow in such halides, and leave out excitons, which lower a real edge and so take back part of that error. In our tests on five, that gap lay from 1.5 eV under the measured edge of absorption to 0.3 above it.", "Coordinates of k are in the reciprocal axes of the conventional cell.", "The remaining notes are on the crystal's structure and ground state.", "The gap of a halide in r²SCAN+rVV10 is typically 25 to 35% too narrow, by our tests."], "caution": "The crystal's structure or ground state is in some doubt; see the notes after the results.", "structure": {"cell": {"a": 9.857, "b": 7.133, "c": 9.919, "beta": 91.59}, "sites": [["K", "2a", 0, 0, 0], ["Ga", "2c", 0, 0, 0.5], ["Ga", "4i", 0.4263, 0, 0.7437], ["Cl", "4i", 0.3078, 0, 0.5556], ["Cl", "4i", 0.3187, 0, 0.9328], ["Cl", "8j", 0.0556, 0.2497, 0.7448]], "relaxed_in": "r²SCAN+rVV10", "starting_structure": "a calculated one from the Alexandria database"}, "values": {"refractive_index_at_long_wavelengths": 1.72, "electronic_permittivity": 2.96, "refractive_index_at_589_nm": 1.75, "refractive_index_at_589_nm_by_polarisation": {"at 28° from a": 1.74, "along b": 1.74, "at 29° from c": 1.78}, "birefringence_at_long_wavelengths": 0.043, "birefringence_at_589_nm": 0.046, "abbe_number": 32, "onset_of_direct_absorption_at_1_per_μm_eV": 5.14, "onset_above_band_gap_eV": 0.09, "onset_of_direct_absorption_at_10_per_μm_eV": 5.22, "direct_absorption_at_589_nm_per_μm": 0, "efficiency_of_an_ideal_solar_cell_0.5_μm_thick_by_direct_absorption_percent": 0.0}, "ground_state": {"method": "r²SCAN+rVV10", "program": "dft", "energy_above_hull_meV_per_atom": 45, "magnetic_order": "none"}, "notes_on_the_results": {"notes": ["Every transition is moved up by 0.76 eV, which makes the least direct gap 5.14 eV, as in HSE06. The band gap in HSE06 is 5.06 eV, and without phonons nothing is absorbed between the two.", "The transition across r²SCAN+rVV10's least direct gap, at a point near k = (0.33, 0, 0.11), is allowed: its Kane energy 2|p|²/m is 1.24 eV, as a mean over polarisations.", "Some polarisation reaches 1 per μm at 5.14 eV, and at 5.25 eV all of them do, a spread of 0.11 eV. The first polarisation lies nearly perpendicular to the bc plane and the last along b, 90° apart.", "Up to 12 eV, the mean ε₂, smoothed by 0.1 eV, has peaks of 1.3 at 5.4 eV, 4.6 at 6.9 eV and 3.9 at 9.9 eV.", "The remaining notes are on the crystal's structure and ground state.", "The crystal's relaxation moved far from the starting structure."]}, "run_times": {"this_property": ["HSE06 single point with band energies (12 atoms, 18 k-points, bands at 7 k-points): 21 s on 16 vCPUs (Intel Xeon).", "r²SCAN+rVV10 single point with independent-particle optics (12 atoms, 50 k-points, 114 bands, k·p interpolation between the k-points): 54 s on 4 vCPUs (Intel Xeon).", "r²SCAN+rVV10 single point with independent-particle optics (12 atoms, 50 k-points, 1 k-point for the optics, 31 empty bands): 36 s on 4 vCPUs (Intel Xeon).", "Together these used 12 vCPU-minutes."]}}